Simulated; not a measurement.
{"series": "added X (9.0 per nm², or 3/4 for each (1×1) cell of the unreconstructed face), on bare VN(100)", "what_changes": "the halogen X", "about": "These values are gathered from the members' own records, and the series may have further members that aren't given here. A pair of members is compared in the methods that have both. The methods disagree on it if two put it in opposite orders, each by more than any stated margin, and it's otherwise too close to tell if one is within that margin. Signs are counted likewise. A percentage is null where the mean size is within the margin. Agreement between methods doesn't show that they're right.", "quantities": [{"quantity": "the mean energy of 1/2 X₂(g) → X(surface), in eV", "methods_and_checks": ["r²SCAN+rVV10, on the lowest structures that a search on learned potentials and DFT's relaxations found. A mean or a change counts from the starting surface. RPBE and rev-vdW-DF2 are single points on the r²SCAN+rVV10 structures and lattice, and of those only rev-vdW-DF2 has dispersion. The cell keeps the untreated lattice, so a modified layer can be strained. Energies have no zero-point, thermal or spin–orbit terms, and none is a barrier. These values haven't been checked against measurements."], "members": [{"member": "F", "note": "Back bonds broken in the cell: 5. Added atoms that lie beneath a neighbour: 0. Atoms other than H, N, O, S and halogens that lie over 1.2 Å from the starting places that they best match: 1 V (up to 5.1 Å; 1 lifted by over 1.5 Å, and at most 2.2). New bonds among the surface's own atoms: 1 V–N. Its own record lists a doubt.", "r²SCAN+rVV10": -3.9, "RPBE": -3.29, "rev-vdW-DF2": -3.5}, {"member": "Cl", "note": "Back bonds broken in the cell: 5. Added atoms that lie beneath a neighbour: 0. Atoms other than H, N, O, S and halogens that lie over 1.2 Å from the starting places that they best match: 1 V (up to 5.0 Å; 1 lifted by over 1.5 Å, and at most 2.1). New bonds among the surface's own atoms: 1 V–N. Its own record lists a doubt.", "r²SCAN+rVV10": -1.92, "RPBE": -1.21, "rev-vdW-DF2": -1.6}, {"member": "Br", "note": "Back bonds broken in the cell: 5. Added atoms that lie beneath a neighbour: 0. Atoms other than H, N, O, S and halogens that lie over 1.2 Å from the starting places that they best match: 1 V (up to 3.0 Å; 1 lifted by over 1.5 Å, and at most 3.0). Its own record lists a doubt.", "r²SCAN+rVV10": -1.48, "RPBE": -0.78, "rev-vdW-DF2": -1.13}, {"member": "I", "note": "The added atoms lie on the surface, and break none of its back bonds. Of the added I, 6 pairs lie only 3.04 to 3.07 Å apart, against 2.67 in I₂(g). That is beyond our limit for a bond, and they may be partly bonded or only crowded. Its own record lists a doubt.", "r²SCAN+rVV10": -1.07, "RPBE": -0.15, "rev-vdW-DF2": -0.75}], "agreement": {"margin": 0.03, "all methods": {"on_each_member's_sign": {"agree": 4, "disagree": 0}, "on_each_pair's_order": {"agree": 6, "disagree": 0}}, "RPBE against r²SCAN+rVV10": {"on_each_member's_sign": {"agree": 4, "disagree": 0}, "on_each_pair's_order": {"agree": 6, "disagree": 0}, "mean_difference": 0.735, "mean_absolute_difference_as_percent_of_the_mean_size": 35.1, "mean_absolute_difference_in_changes_between_members_as_percent_of_their_mean_size": 10.5}, "rev-vdW-DF2 against r²SCAN+rVV10": {"on_each_member's_sign": {"agree": 4, "disagree": 0}, "on_each_pair's_order": {"agree": 6, "disagree": 0}, "mean_difference": 0.347, "mean_absolute_difference_as_percent_of_the_mean_size": 16.6, "mean_absolute_difference_in_changes_between_members_as_percent_of_their_mean_size": 3.0}}}, {"quantity": "the change of the work function, in eV", "methods_and_checks": [{"for": ["F", "Cl", "Br"], "about": "r²SCAN+rVV10, on the lowest structures that a search on learned potentials and DFT's relaxations found. A mean or a change counts from the starting surface. RPBE and rev-vdW-DF2 are single points on the r²SCAN+rVV10 structures and lattice, and of those only rev-vdW-DF2 has dispersion. The cell keeps the untreated lattice, so a modified layer can be strained. Energies have no zero-point, thermal or spin–orbit terms, and none is a barrier. These values haven't been checked against measurements. A rebuilt layer's shift of levels depends on the structure that its search ended in, which all the methods share. In 76 such layers a second search moved it by a mean 22% (0.24 eV) in r²SCAN+rVV10, and by up to 2 eV, with a change of sign. It moved 78 plain overlayers' shifts by a mean 4%, and seven of those by 0.05 to 0.5 eV."}, {"for": ["I"], "about": "r²SCAN+rVV10, on the lowest structures that a search on learned potentials and DFT's relaxations found. A mean or a change counts from the starting surface. RPBE and rev-vdW-DF2 are single points on the r²SCAN+rVV10 structures and lattice, and of those only rev-vdW-DF2 has dispersion. The cell keeps the untreated lattice, so a modified layer can be strained. Energies have no zero-point, thermal or spin–orbit terms, and none is a barrier. These values haven't been checked against measurements."}], "members": [{"member": "F", "note": "Its own record lists a doubt.", "r²SCAN+rVV10": 2.95, "RPBE": 2.6, "rev-vdW-DF2": 2.41}, {"member": "Cl", "note": "Its own record lists a doubt.", "r²SCAN+rVV10": 2.09, "RPBE": 1.77, "rev-vdW-DF2": 1.49}, {"member": "Br", "note": "Its own record lists a doubt.", "r²SCAN+rVV10": 2.45, "RPBE": 2.01, "rev-vdW-DF2": 1.66}, {"member": "I", "note": "Its own record lists a doubt.", "r²SCAN+rVV10": 1.35, "RPBE": 1.08, "rev-vdW-DF2": 0.82}], "agreement": {"margin": 0.03, "all methods": {"on_each_member's_sign": {"agree": 4, "disagree": 0}, "on_each_pair's_order": {"agree": 6, "disagree": 0}}, "RPBE against r²SCAN+rVV10": {"on_each_member's_sign": {"agree": 4, "disagree": 0}, "on_each_pair's_order": {"agree": 6, "disagree": 0}, "mean_difference": -0.345, "mean_absolute_difference_as_percent_of_the_mean_size": 15.6, "mean_absolute_difference_in_changes_between_members_as_percent_of_their_mean_size": 10.5}, "rev-vdW-DF2 against r²SCAN+rVV10": {"on_each_member's_sign": {"agree": 4, "disagree": 0}, "on_each_pair's_order": {"agree": 6, "disagree": 0}, "mean_difference": -0.615, "mean_absolute_difference_as_percent_of_the_mean_size": 27.8, "mean_absolute_difference_in_changes_between_members_as_percent_of_their_mean_size": 16.3}}}, {"quantity": "the energy to take off VX(g), in eV", "methods_and_checks": ["r²SCAN+rVV10. Each value is one local removal from the lowest structure that a search found, with ligands from within 5 Å. What stays behind was only relaxed, so a value is an upper bound, and can jump by several eV between members with the atom that was within reach and how well its hole heals. All the methods share those structures, so their agreement doesn't make such a jump a trend in etching. None has been checked against a measurement. RPBE and rev-vdW-DF2 are single points on the r²SCAN+rVV10 structures and lattice, and of those only rev-vdW-DF2 has dispersion. The cell keeps the untreated lattice, so a modified layer can be strained. Energies have no zero-point, thermal or spin–orbit terms, and none is a barrier."], "members": [{"member": "F", "note": "Bonds cut: 5 V–N. It had 1 of its 1 ligand already. Its own record lists a doubt.", "r²SCAN+rVV10": 6.69, "RPBE": 5.5, "rev-vdW-DF2": 6.77}, {"member": "Cl", "note": "Bonds cut: 5 V–N. It had 1 of its 1 ligand already. Its own record lists a doubt.", "r²SCAN+rVV10": 6.13, "RPBE": 4.71, "rev-vdW-DF2": 6.55}, {"member": "Br", "note": "Bonds cut: 4 V–Br. It had 1 of its 1 ligand already. Its own record lists a doubt.", "r²SCAN+rVV10": 6.1, "RPBE": 4.88, "rev-vdW-DF2": 5.62}, {"member": "I", "note": "Bonds cut: 5 V–N. It had 1 of its 1 ligand already. Its own record lists a doubt.", "r²SCAN+rVV10": 5.89, "RPBE": 3.66, "rev-vdW-DF2": 5.53}], "agreement": {"margin": 0.03, "all methods": {"on_each_member's_sign": {"agree": 4, "disagree": 0}, "on_each_pair's_order": {"agree": 5, "disagree": 1}}, "RPBE against r²SCAN+rVV10": {"on_each_member's_sign": {"agree": 4, "disagree": 0}, "on_each_pair's_order": {"agree": 5, "disagree": 0, "too_close_to_tell": 1}, "mean_difference": -1.51, "mean_absolute_difference_as_percent_of_the_mean_size": 24.4, "mean_absolute_difference_in_changes_between_members_as_percent_of_their_mean_size": 136.6}, "rev-vdW-DF2 against r²SCAN+rVV10": {"on_each_member's_sign": {"agree": 4, "disagree": 0}, "on_each_pair's_order": {"agree": 5, "disagree": 0, "too_close_to_tell": 1}, "mean_difference": -0.085, "mean_absolute_difference_as_percent_of_the_mean_size": 5.4, "mean_absolute_difference_in_changes_between_members_as_percent_of_their_mean_size": 129.2}}}, {"quantity": "the energy to take off VX₄(g), in eV", "methods_and_checks": ["r²SCAN+rVV10. Each value is one local removal from the lowest structure that a search found, with ligands from within 5 Å. What stays behind was only relaxed, so a value is an upper bound, and can jump by several eV between members with the atom that was within reach and how well its hole heals. All the methods share those structures, so their agreement doesn't make such a jump a trend in etching. None has been checked against a measurement. RPBE and rev-vdW-DF2 are single points on the r²SCAN+rVV10 structures and lattice, and of those only rev-vdW-DF2 has dispersion. The cell keeps the untreated lattice, so a modified layer can be strained. Energies have no zero-point, thermal or spin–orbit terms, and none is a barrier."], "members": [{"member": "Cl", "note": "Bonds cut: 4 V–Cl and 1 V–N. It had 4 of its 4 ligands already. Its own record lists a doubt.", "r²SCAN+rVV10": 3.26, "RPBE": 0.23, "rev-vdW-DF2": 2.68}, {"member": "Br", "note": "Bonds cut: 5 V–N and 7 V–Br. It had none of its 4 ligands, and took 4 from other atoms. Its own record lists a doubt.", "r²SCAN+rVV10": 2.82, "RPBE": -0.01, "rev-vdW-DF2": 2.18}, {"member": "I", "note": "Bonds cut: 5 V–N and 3 V–I. It had 1 of its 4 ligands, and took 3 from other atoms. Its own record lists a doubt.", "r²SCAN+rVV10": 3.09, "RPBE": -0.92, "rev-vdW-DF2": 2.55}], "agreement": {"margin": 0.03, "all methods": {"on_each_member's_sign": {"agree": 1, "disagree": 1, "too_close_to_tell": 1}, "on_each_pair's_order": {"agree": 2, "disagree": 1}}, "RPBE against r²SCAN+rVV10": {"on_each_member's_sign": {"agree": 1, "disagree": 1, "too_close_to_tell": 1}, "on_each_pair's_order": {"agree": 2, "disagree": 1}, "mean_difference": -3.29, "mean_absolute_difference_as_percent_of_the_mean_size": 107.6, "mean_absolute_difference_in_changes_between_members_as_percent_of_their_mean_size": 268.2}, "rev-vdW-DF2 against r²SCAN+rVV10": {"on_each_member's_sign": {"agree": 3, "disagree": 0}, "on_each_pair's_order": {"agree": 3, "disagree": 0}, "mean_difference": -0.587, "mean_absolute_difference_as_percent_of_the_mean_size": 19.2, "mean_absolute_difference_in_changes_between_members_as_percent_of_their_mean_size": 22.7}}}]}